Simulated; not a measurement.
{"formula": "VSiTe", "space_group": "P4/nmm", "property": "electric field gradients and quadrupole couplings", "method": {"name": "r²SCAN+rVV10", "program": "dft", "known_error": "In our tests on 74 crystals, none a known magnet or with a U, 83 quadrupole couplings lay typically 10% from the measured ones, but small ones can be far off, and in four salts with nearly degenerate d orbitals Fe's Mössbauer splittings were mostly 1.6 to 3 times too large."}, "notes": ["The gradients are for atoms at rest. Vzz is the tensor's principal value of largest size. A coupling is the size of eQVzz/h, for the isotope's tabulated quadrupole moment Q (Stone, IAEA, INDC(NDS)-0833, 2021).", "Spin–orbit coupling is left out, which can move the gradients at and beside Te. In our tests it moved some heavy elements' by next to nothing, and Bi's in Bi₂Se₃ by over half.", "The gradients are those of the magnetic state, whose order, uneven filling of the orbitals or slight distortion can give a site a gradient or an asymmetry that the structure's symmetry forbids. Where it makes a site's atoms differ, the largest is given. An NQR line leaves out the hyperfine field of that order, which would split it."], "caution": "Some of these results are doubtful; see the notes after them.", "structure": {"origin_choice": 2, "cell": {"a": 3.442, "c": 9.741}, "sites": [["V", "2c", 0.25, 0.25, 0.1914], ["Si", "2a", 0.75, 0.25, 0], ["Te", "2c", 0.25, 0.25, 0.6684]], "relaxed_in": "r²SCAN+rVV10", "starting_structure": "a calculated one from the Alexandria database"}, "values": {"sites": {"V": {"Vzz_1e21_V_per_m2": -2.68, "asymmetry": 0.02, "Vzz_axis": "along c", "isotope": "51V", "quadrupole_coupling_size_MHz": 3.37, "highest_NQR_line_MHz": 0.722}, "Si": {"Vzz_1e21_V_per_m2": -3.44, "asymmetry": 0.05}, "Te": {"Vzz_1e21_V_per_m2": -7.54, "asymmetry": 0.13}}}, "ground_state": {"method": "r²SCAN+rVV10", "program": "dft", "energy_above_hull_meV_per_atom": 150, "magnetic_order": "antiferromagnetic"}, "notes_on_the_results": {"notes": ["By Löwdin's projections, V's d orbitals hold 4.06 electrons, and dxy + dx²−y² − (dxz + dyz)/2 − dz² is −0.14, with z along the axis of Vzz. These counts move charge from anions to cations, so they compare only between sites with like neighbours, and to about 0.03 electron. A positive imbalance makes Vzz more positive, but uneven p orbitals, which aren't counted, often outweigh it.", "At Si and Te, a coarser mesh of k-points may change the gradient by up to a quarter, or by 0.04 × 10²¹ V/m² where it is small.", "The remaining notes are on the crystal's structure and ground state.", "DFT often gives a metal weak moments that the real one lacks, so this one's may not be real."]}, "run_times": {"this_property": ["r²SCAN+rVV10 single point with electric field gradients, 2 runs (12 atoms, spin-polarised): 66 s (392 k-points) and 2.5 min (800 k-points) on 16 vCPUs (Intel Xeon).", "r²SCAN+rVV10 single point (12 atoms, 384 k-points, spin-polarised): 37 s on 16 vCPUs (AMD EPYC).", "Together these used 67 vCPU-minutes."]}}